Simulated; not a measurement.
{"material": "La2Te5", "space_group": "Cmcm (63)", "method": "Plane-wave PAW DFT in our DFT code, on a perfect, fully ordered crystal, which may really be disordered, or stable only at another pressure or temperature. The main method, r²SCAN, relaxed it at 0 K within its space group, and searched its primitive cell for a lower electronic or magnetic state. Its Fermi surface is in r²SCAN, PBEsol, LAK (the meta-GGA of Lebeda, Aschebrock and Kümmel), HSE06 and r²SCAN with spin–orbit coupling, all from that structure and any moments, with no further search. Spin–orbit coupling is left out unless it's named. The interpolated bands were cut into sheets at a row of energies, for a thermal mean at 295 K, and Chambers's formula was summed over the electrons' semiclassical orbits on them, without magnetic breakdown. Except in any section on phonons, the scattering isn't calculated. Every state is assumed to have either the same mean free path λ or the same relaxation time, whose size then cancels from the weak-field Hall coefficient. In r²SCAN, PBEsol, LAK, HSE06 and r²SCAN with spin–orbit coupling the sheets are the program's coarser ones, since the run with the usual ones failed. The Hall tensors for assumed scattering in r²SCAN, PBEsol, LAK, HSE06 and r²SCAN with spin–orbit coupling, at 295 and 0 K, and any bands' parts of them, come instead from further runs, in which our own code summed the weak-field limit of Chambers's formula over the sheets' triangles, with no orbits. Those sheets were cut at the usual accuracy.", "definitions": "The Hall tensor R is that of E = (R B) × J, and is negative for electrons. Its mean is a third of its trace. The Hall density is 1/|eR|, from that mean, and counts the carriers only for a single round pocket. ρλ is the resistivity times an equal path, and its mean is that of the mean conductivity. The Hall mobility is the size of the mean R over the mean resistivity, so in an anisotropic metal it mixes directions. It's left out where the anisotropy is extreme, or puts it above the mobility for every choice of axes. The ballistic conductance is per area of the named plane. x lies along a, y in the plane of a and b, and z at right angles to both.", "tests": "Our tests, as shares of a Hall tensor's largest component (or of 0.5e-10 m³/C, if that is more), for assumed scattering: in the main method, finer meshes and sheets moved about 4,000 metals' tensors at 0 K by a median 0.3%, about one in 100 by over 10%, and the worst by 56%. Our own sum over the triangles stands in for the orbits where the usual sheets failed, where ρλ differs over tenfold between directions, or where the tensors at 0 and 295 K lie very far apart. In PBEsol, VASP with BoltzTraP2 repeated 131 cells of up to 8 atoms within a median 2.5% for equal paths and 5% for equal times, though a tenth were over about 20% off, and the worst 73%. The finer settings moved the mean transverse magnetoresistance at 100 T nm by a median 0.3% of itself and up to 20%, where it's over 0.001%. HSE06's k-mesh is twice as coarse as the others', and neither it nor the phonons' meshes were tested.", "lab_check": "Our Hall coefficients missed their lab check, which was fixed beforehand for equal paths. In 15 nonmagnetic compounds at room temperature, two of them silicides and none an aluminide, the main method's differed from the measured ones by a median 59%, with one sign wrong, and 5 of 14 elements' signs were wrong too. For equal times the compounds' differed by 57%, with no sign wrong. With the phonons' own scattering they differed by 39%, with no sign wrong, in the 14 that gave a value. Most of the measurements are of films or were read off figures, and three doubtful ones were left out. Other studies of three of our worst misses, which we looked for only afterwards, differ from those used by up to tenfold and lie nearer to ours, so these figures may overstate our errors up to twofold.", "series": ["The La–Te system: Hall coefficients"], "doubts": ["Dispersion may matter to its structure, and was left out, so any weakly bound layers or chains may lie too far apart.", "Some of these results are doubtful; see the notes after them."], "with_the_phonons'_scattering": "Its phonons weren't calculated, so its stability is unchecked too.", "Hall_coefficient_at_295_K_for_assumed_scattering_1e-10_m3_C": {"r²SCAN": {"equal_mean_free_paths": {"field along a": 8.05, "field along b": -0.001, "field along c": 7.36, "mean": 5.14}, "equal_relaxation_times": {"field along a": -16.3, "field along b": 0.932, "field along c": -17.0, "mean": -10.8}}, "PBEsol": {"equal_mean_free_paths": {"field along a": 5.19, "field along b": -0.251, "field along c": 4.86, "mean": 3.27}, "equal_relaxation_times": {"field along a": -21.1, "field along b": 1.07, "field along c": -21.5, "mean": -13.8}}, "LAK": {"equal_mean_free_paths": {"field along a": 8.2, "field along b": -0.001, "field along c": 7.2, "mean": 5.13}, "equal_relaxation_times": {"field along a": -14.7, "field along b": 0.91, "field along c": -15.6, "mean": -9.79}}, "HSE06": {"equal_mean_free_paths": {"field along a": 8.61, "field along b": -0.001, "field along c": 7.83, "mean": 5.48}, "equal_relaxation_times": {"field along a": -11.4, "field along b": 0.845, "field along c": -12.2, "mean": -7.59}}, "r²SCAN with spin–orbit coupling": {"equal_mean_free_paths": {"field along a": -11.8, "field along b": 0.0, "field along c": -13.1, "mean": -8.29}, "equal_relaxation_times": {"field along a": -28.0, "field along b": 0.635, "field along c": -28.7, "mean": -18.7}}}, "its_mean_for_equal_paths": {"sign": "The methods disagree on its sign.", "range_across_methods_1e-10_m3_C": 13.8, "as_percent_of_their_mean_size": 250.0, "equal_times_give_the_opposite_sign_in": ["r²SCAN", "PBEsol", "LAK", "HSE06"]}, "from_that_mean": {"r²SCAN with spin–orbit coupling": {"sign": "as of electrons", "Hall_density_1e22_per_cm3": 0.753, "Hall_density_per_atom": 0.248}}, "by_band_in_r²SCAN_for_equal_paths": {"about": "The bands near the Fermi level, upwards in energy, but for those with next to no part. Two that a screw axis sticks together on a face of the zone count as one.", "bands": [{"percent_of_the_conductivity": 42.5, "part_of_the_mean_Hall_coefficient_1e-10_m3_C": 3.14}, {"percent_of_the_conductivity": 38.8, "part_of_the_mean_Hall_coefficient_1e-10_m3_C": 3.37}, {"percent_of_the_conductivity": 18.7, "part_of_the_mean_Hall_coefficient_1e-10_m3_C": -1.37}]}, "magnetoresistance": {"about": "The rise of the resistivity in a field, in % and to no finer than 0.001, for equal paths. It depends only on the field times the path. A mean is over fields and currents along x, y and z. These values have no lab check.", "transverse_mean": {"r²SCAN": {"100 T nm": 3.4, "1000 T nm": 200.0}, "PBEsol": {"100 T nm": 3.4, "1000 T nm": 200.0}, "LAK": {"100 T nm": 3.4, "1000 T nm": 200.0}, "HSE06": {"100 T nm": 3.4, "1000 T nm": 190.0}, "r²SCAN with spin–orbit coupling": {"100 T nm": 2.8, "1000 T nm": 140.0}}, "longitudinal_mean": {"r²SCAN": {"100 T nm": 4.4, "1000 T nm": 20.0}, "PBEsol": {"100 T nm": 3.8, "1000 T nm": 19.0}, "LAK": {"100 T nm": 4.2, "1000 T nm": 21.0}, "HSE06": {"100 T nm": 5.6, "1000 T nm": 23.0}, "r²SCAN with spin–orbit coupling": {"100 T nm": 2.6, "1000 T nm": 35.0}}, "in_r²SCAN_at_100_T_nm": {"field along x": {"current along x": 0.01, "current along y": 7.0, "current along z": 0.026}, "field along y": {"current along x": 3.4, "current along y": 13.0, "current along z": 2.9}, "field along z": {"current along x": 0.026, "current along y": 7.0, "current along z": 0.007}}}, "Fermi_surface": {"r²SCAN": {"rho_lambda_1e-16_ohm_m2": {"along a": 16.6, "along b": 117000.0, "along c": 16.6, "mean": 25.0}, "mean_speed_1e5_m_s": 14.4, "ballistic_conductance_1e15_S_m2": {"(001)": 0.415, "(100)": 0.414, "(010)": 0.00291, "(110)": 0.412, "(101)": 0.343, "(011)": 0.413, "(111)": 0.343}}, "PBEsol": {"rho_lambda_1e-16_ohm_m2": {"along a": 16.4, "along b": 37600.0, "along c": 16.4, "mean": 24.7}, "mean_speed_1e5_m_s": 13.3, "ballistic_conductance_1e15_S_m2": {"(001)": 0.419, "(100)": 0.419, "(010)": 0.00494, "(110)": 0.417, "(101)": 0.348, "(011)": 0.417, "(111)": 0.348}}, "LAK": {"rho_lambda_1e-16_ohm_m2": {"along a": 16.7, "along b": 214000.0, "along c": 16.7, "mean": 25.1}, "mean_speed_1e5_m_s": 14.8, "ballistic_conductance_1e15_S_m2": {"(001)": 0.412, "(100)": 0.412, "(010)": 0.00223, "(110)": 0.41, "(101)": 0.341, "(011)": 0.41, "(111)": 0.341}}, "HSE06": {"rho_lambda_1e-16_ohm_m2": {"along a": 16.5, "along b": 158000.0, "along c": 16.5, "mean": 24.8}, "mean_speed_1e5_m_s": 16.1, "ballistic_conductance_1e15_S_m2": {"(001)": 0.418, "(100)": 0.417, "(010)": 0.00256, "(110)": 0.416, "(101)": 0.346, "(011)": 0.416, "(111)": 0.346}}, "r²SCAN with spin–orbit coupling": {"rho_lambda_1e-16_ohm_m2": {"along a": 17.1, "along b": 230000.0, "along c": 17.1, "mean": 25.7}, "mean_speed_1e5_m_s": 13.8, "ballistic_conductance_1e15_S_m2": {"(001)": 0.401, "(100)": 0.401, "(010)": 0.00211, "(110)": 0.399, "(101)": 0.335, "(011)": 0.399, "(111)": 0.334}}}, "at_0_K": {"Hall_coefficient_1e-10_m3_C": {"r²SCAN": {"equal_mean_free_paths": {"field along a": 8.67, "field along b": -0.001, "field along c": 7.91, "mean": 5.53}, "equal_relaxation_times": {"field along a": -15.8, "field along b": 0.932, "field along c": -16.6, "mean": -10.5}}}, "largest_change_of_a_component_with_finer_meshes_and_sheets_in_r²SCAN": {"equal_mean_free_paths": {"1e-10_m3_C": 0.28, "percent_of_the_largest_component": 3.2}, "equal_relaxation_times": {"1e-10_m3_C": 0.56, "percent_of_the_largest_component": 3.4}}}, "copper_calculated_likewise": {"Hall_coefficient_at_295_K_1e-10_m3_C": {"with_the_phonons'_scattering": {"r²SCAN": -0.399, "PBEsol": -0.389, "RPBE": -0.477}, "equal_mean_free_paths": {"r²SCAN": -0.357, "PBEsol": -0.358, "LAK": -0.35, "HSE06": -0.375}, "equal_relaxation_times": {"r²SCAN": -0.452, "PBEsol": -0.453, "LAK": -0.444, "HSE06": -0.472}}, "transverse_magnetoresistance_at_100_T_nm_percent": {"r²SCAN": 0.027, "PBEsol": 0.027, "LAK": 0.027, "HSE06": 0.028}}, "structure_in_r²SCAN": {"conventional_cell": {"lengths_A": [4.4846, 45.9001, 4.4852], "angles_deg": [90.0, 90.0, 90.0]}, "primitive_vectors_A": [[2.2423, -22.95, 0.0], [2.2423, 22.95, 0.0], [0.0, 0.0, 4.4852]], "fractional_sites": [["La", 0.9003, 0.0997, 0.25], ["La", 0.0997, 0.9003, 0.75], ["La", 0.6928, 0.3072, 0.25], ["La", 0.3072, 0.6928, 0.75], ["Te", 0.8258, 0.1742, 0.25], ["Te", 0.1742, 0.8258, 0.75], ["Te", 0.6206, 0.3794, 0.25], ["Te", 0.3794, 0.6206, 0.75], ["Te", 0.4565, 0.5435, 0.25], ["Te", 0.5435, 0.4565, 0.75], ["Te", 0.25, 0.75, 0.25], ["Te", 0.75, 0.25, 0.75], ["Te", 0.0434, 0.9566, 0.25], ["Te", 0.9566, 0.0434, 0.75]]}, "notes_on_the_results": {"doubts": ["In HSE06 the program warned of a possible lower state, with a gap or unpaired spins, though true metals can get that warning too. None was searched for.", "The mean Hall coefficient's sign depends on the scattering: r²SCAN's for equal paths is the opposite of that for equal times, and so may be wrong.", "In r²SCAN its ρλ differs 7000-fold between directions, so a polycrystal's Hall coefficient can lie far from this mean.", "In r²SCAN, PBEsol, LAK, HSE06 and r²SCAN with spin–orbit coupling it conducts so poorly in some direction that the Hall components with the current or the Hall voltage along it, and so their mean, may be numerically unsure."]}, "run_times": ["relaxation of the crystal in our DFT code, with no result as it ran out of memory: 2,046 s on 32 vCPUs (AMD EPYC).", "r²SCAN relaxation of the crystal, with a search for lower electronic states, in our DFT code (14 atoms): 1,151 s on 60 vCPUs (Intel Xeon).", "r²SCAN Fermi sheets at 295 K, with their orbits in a magnetic field, in our DFT code, in which at least one calculation stopped for want of memory: 352 s on 16 vCPUs (Intel Xeon).", "r²SCAN Fermi sheets at 295 K, with their orbits in a magnetic field, in our DFT code (14 atoms): 312 s on 16 vCPUs (Intel Xeon).", "r²SCAN Fermi sheets at 0 K, with their orbits in a magnetic field, in our DFT code, 2 runs (14 atoms): 149 to 688 s each on 16 vCPUs (AMD EPYC, AMD EPYC 9755).", "PBEsol Fermi sheets at 295 K, with their orbits in a magnetic field, in our DFT code, in which at least one calculation stopped for want of memory: 645 s on 16 vCPUs (Intel Xeon).", "PBEsol Fermi sheets at 295 K, with their orbits in a magnetic field, in our DFT code (14 atoms): 119 s on 16 vCPUs (AMD EPYC).", "LAK Fermi sheets at 295 K, with their orbits in a magnetic field, in our DFT code, in which at least one calculation stopped for want of memory: 270 s on 16 vCPUs (AMD EPYC).", "LAK Fermi sheets at 295 K, with their orbits in a magnetic field, in our DFT code (14 atoms): 273 s on 16 vCPUs (Intel Xeon).", "HSE06 Fermi sheets at 295 K, with their orbits in a magnetic field, in our DFT code, in which at least one calculation stopped for want of memory: 551 s on 16 vCPUs (AMD EPYC).", "HSE06 Fermi sheets at 295 K, with their orbits in a magnetic field, in our DFT code (14 atoms): 566 s on 16 vCPUs (Intel Xeon).", "r²SCAN with spin–orbit coupling Fermi sheets at 295 K, with their orbits in a magnetic field, in our DFT code, in which at least one calculation stopped for want of memory, 2 runs: 392 to 663 s each on 16 vCPUs (Intel Xeon).", "r²SCAN with spin–orbit coupling Fermi sheets at 295 K, with their orbits in a magnetic field, in our DFT code (14 atoms): 365 s on 32 vCPUs (Intel Xeon).", "r²SCAN Fermi sheets at 295 K, for the sum over their triangles, in our DFT code (14 atoms): 4,733 s on 16 vCPUs (Intel Xeon).", "PBEsol Fermi sheets at 295 K, for the sum over their triangles, in our DFT code (14 atoms): 3,447 s on 16 vCPUs (Intel Xeon).", "LAK Fermi sheets at 295 K, for the sum over their triangles, in our DFT code (14 atoms): 4,173 s on 16 vCPUs (Intel Xeon).", "Fermi sheets in our DFT code, for the sum over their triangles, with no result as it passed its time limit: 10,804 s on 16 vCPUs (Intel Xeon).", "HSE06 Fermi sheets at 295 K, for the sum over their triangles, in our DFT code (14 atoms): 2,399 s on 32 vCPUs (AMD EPYC).", "r²SCAN with spin–orbit coupling Fermi sheets at 295 K, for the sum over their triangles, in our DFT code, in which at least one calculation stopped for want of memory: 247 s on 16 vCPUs (AMD EPYC).", "r²SCAN with spin–orbit coupling Fermi sheets at 295 K, for the sum over their triangles, in our DFT code, in which at least one calculation stopped for want of memory (14 atoms): 1,472 s on 32 vCPUs (Intel Xeon).", "r²SCAN with spin–orbit coupling Fermi sheets at 295 K, for the sum over their triangles, in our DFT code (14 atoms): 2,156 s on 32 vCPUs (AMD EPYC).", "r²SCAN Fermi sheets at 0 K, for the sum over their triangles, in our DFT code (14 atoms): 646 s on 16 vCPUs (Intel Xeon)."]}